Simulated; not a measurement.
{"formula": "Ti2GeSi3", "space_group": "C222_1", "property": "lattice thermal conductivity", "of": {"temperature_K": 300}, "method": {"name": "the phonons' Boltzmann equation with three-phonon, four-phonon and isotope scattering but none by electrons, and wave-like tunnelling between branches, on forces from r²SCAN", "program": "The DFT code, phono3py 4.13 and FourPhonon 1.3, with our own scripts for the force constants", "known_error": "In our test on six metals, against the lattice's part in published calculations that have the electrons' scattering, three came within 15% and three were about 2 to 4 times too high, and four carbides and nitrides that we checked for their high values were 4 to 9 times too high."}, "notes": ["The conductivity is the ordered model's. Scattering by disorder is left out, so the disordered alloy's may be several times lower, above all where it mixes unlike masses.", "The conductivity is a mean over directions, for the perfect lattice as it is at 0 K, whether or not that survives to this temperature.", "The force constants were fitted to the forces in 118 randomly displaced supercells, without the long-range forces of Born charges, which need a gap.", "In r²SCAN the crystal has no gap, or one of under 0.1 eV. Heat that electrons carry, which is most of a good metal's, is left out, and so is their scattering of phonons. In our test, InAs, InSb and black phosphorus, whose calculated gaps are under 0.1 eV, came within 13% of their measured conductivities. Cu, TiC and θ-TaN came within 15% of the lattice's part in published calculations that have that scattering, but W was 4 times as high. Al was about 2 to 3.5 times as high as published even without it. TiN, HfN, TaC and NbC, which were checked for their high values, were 4 to 9 times as high as published lattice parts.", "The strongest bonds set the cubic forces' share, which says little of a loosely held atom.", "The carriers' medians are weighted by the heat that each mode carries, and that of the free path needn't be the product of the other two. These medians follow whichever modes still carry the heat, so more scattering can raise them.", "Branches are counted from the lowest at each wavevector.", "The phonons' mesh has 770 wavevectors, and a listed mode's share of the heat is that of all its equivalent wavevectors together. The modes nearest Γ also stand for the longer waves that the mesh misses, so their shares, and those of the lowest frequencies, depend on the mesh.", "Tunnelling between branches is in the conductivity, and is left out of the shares of the heat and of the medians. Tunnelling isn't calculated again for any figure in grains, with one isotope or without four-phonon scattering.", "The grains' walls are taken to scatter every phonon.", "The heat capacity and the diffusivity too are the vibrations' alone.", "The supercells' electrons are smeared by 0.2 eV, which weakens any anomaly that comes from the Fermi surface.", "Wavevectors q are in the reciprocal axes of the conventional cell."], "caution": "Some of these results are doubtful; see the notes after them.", "structure": {"cell": {"a": 4.843, "b": 8.335, "c": 8.581}, "sites": [["Ti", "4a", 0.2472, 0, 0], ["Ti", "4b", 0, 0.751, 0.25], ["Ge", "4b", 0, 0.4146, 0.25], ["Si", "4b", 0, 0.0873, 0.25], ["Si", "8c", 0.244, 0.1638, 0.4968]], "relaxed_in": "r²SCAN", "starting_structure": "an ordered model of a disordered alloy, made by putting other elements into a structure from the Materials Project or the Crystallography Open Database and relaxing it with the learned potential PET-OMat"}, "values": {"conductivity_W_per_m_K": 11, "conductivity_by_axis_W_per_m_K": {"a": 9.8, "b": 11, "c": 13}, "isotopically_pure_conductivity_W_per_m_K": 12, "conductivity_in_100_nm_grains_W_per_m_K": 6.2, "lattice_thermal_diffusivity_mm2_per_s": 4.5, "isochoric_heat_capacity_MJ_per_m3_K": 2.52, "heat_carriers": {"median_free_path_nm": 77, "median_speed_km_per_s": 4.0, "median_lifetime_ps": 15, "percent_of_heat_capacity_that_carries_half_the_heat": 0.48}, "frequency_below_which_heat_is_carried_cm-1": {"50%": 80, "90%": 223}, "percent_of_heat_by_frequency_cm-1": {"0 to 50": 27, "50 to 100": 38, "100 to 150": 17, "150 to 200": 5, "200 to 250": 5, "250 to 300": 5, "over 300": 2}, "percent_of_heat_by_branch": {"1": 33, "2": 19, "3": 24, "4": 4, "5": 3, "6": 1, "7 to 36": 16}, "modes_that_carry_the_most_heat": [{"branch": 1, "at": "q = (0, 1/7, 0)", "equivalent_wavevectors": 2, "frequency_cm-1": 22, "speed_km_per_s": 3.8, "lifetime_ps": 460, "percent_of_heat": 5.7}, {"branch": 1, "at": "q = (0, 0, 1/5)", "equivalent_wavevectors": 2, "frequency_cm-1": 31, "speed_km_per_s": 3.9, "lifetime_ps": 180, "percent_of_heat": 3.6}, {"branch": 3, "at": "q = (0, 1/7, 1/5)", "equivalent_wavevectors": 4, "frequency_cm-1": 74, "speed_km_per_s": 7.9, "lifetime_ps": 27, "percent_of_heat": 3.3}, {"branch": 3, "at": "q = (1/11, 1/7, 1/5)", "equivalent_wavevectors": 8, "frequency_cm-1": 86, "speed_km_per_s": 7.2, "lifetime_ps": 19, "percent_of_heat": 3.2}, {"branch": 1, "at": "q = (1/11, 1/7, 0)", "equivalent_wavevectors": 4, "frequency_cm-1": 37, "speed_km_per_s": 4.4, "lifetime_ps": 79, "percent_of_heat": 2.5}, {"branch": 3, "at": "q = (0, 0, 1/5)", "equivalent_wavevectors": 2, "frequency_cm-1": 70, "speed_km_per_s": 8.6, "lifetime_ps": 26, "percent_of_heat": 2.5}, {"branch": 3, "at": "q = (1/11, 0, 0)", "equivalent_wavevectors": 2, "frequency_cm-1": 48, "speed_km_per_s": 7.5, "lifetime_ps": 39, "percent_of_heat": 2.1}, {"branch": 3, "at": "q = (1/11, 0, 1/5)", "equivalent_wavevectors": 4, "frequency_cm-1": 81, "speed_km_per_s": 7.7, "lifetime_ps": 18, "percent_of_heat": 2.0}], "heat_capacity_weighted_anharmonic_linewidth_percent_of_frequency": 0.58, "cubic_forces_at_classical_thermal_displacements_percent_of_harmonic": 15, "four_phonon_percent_of_heat_carrying_phonons_scattering": 4, "tunnelling_percent_of_conductivity": 2}, "ground_state": {"method": "r²SCAN", "program": "dft", "energy_above_hull_meV_per_atom": 65, "magnetic_order": "none"}, "notes_on_the_results": {"notes": ["Its phonons live so long that scattering by electrons, which is left out, may well dominate. So the conductivity may be several times too high, and fall too fast with temperature.", "The conductivity would be 5% higher without four-phonon scattering, and unchanged in the relaxation-time approximation.", "Our own correction for the longest sound waves, which phono3py's mesh samples poorly, gives 16% of the conductivity.", "A separate calculation of its harmonic spectrum, by frozen waves, found no imaginary mode at its own wavevectors."]}, "run_times": {"this_property": ["Drawing of randomly displaced supercells: 1 s on 4 vCPUs (Intel Xeon).", "r²SCAN single point, 122 runs: from 12 s (36 atoms, 30 k-points) to 53 s (60 atoms, 48 k-points) on 16 vCPUs (AMD EPYC), summing to 46 min.", "phono3py and FourPhonon, phonon Boltzmann transport with three-phonon scattering and randomly sampled four-phonon processes, after a fit of force constants to given forces (12 atoms, 770 three-phonon q-points): 3.7 min on 16 vCPUs (Intel Xeon).", "Together these used 13 vCPU-hours."]}}